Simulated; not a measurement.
{"formula": "GdBi", "space_group": "Fm-3m", "property": "optical response and colour of a metal", "method": {"name": "r²SCAN+rVV10", "program": "dft", "known_error": "In our tests on 21 metals, its reflectance near 633 nm missed the measured one by 4 percentage points in the median, but by 19 to 28 in copper, TiN and AuAl₂, and in an earlier test by 38 in VN."}, "notes": ["The spectrum is that of independent particles, without local fields or spin–orbit coupling. The free electrons' damping isn't calculated, but taken as 0.1 eV. The transitions between bands are smeared by 0.1 eV, and their lifetimes, which would smooth peaks and dips, are left out.", "A reflectance is a flat surface's at normal incidence, and the colour is that of its mirror reflection in daylight. They and ε are means over polarisations. The film is free-standing and has that mean ε, and the sunlight is AM1.5G. The sphere is far smaller than the wavelength, and a value for a range is a mean over photon energy.", "The lowest plasmon is taken as the first energy at which ε₁ rises through zero with an ε₂ under 2, or under 5 if that zero is sharp. The strongest peak of energy loss can lie far higher. Over 8 eV ε₁ often grazes zero, so the plasmon can be many eV wide, and another zero could have counted. Its energy hasn't been tested against measurement."], "caution": "The crystal's structure or ground state is in some doubt; see the notes after the results.", "structure": {"cell": {"a": 6.345}, "sites": [["Gd", "4a", 0, 0, 0], ["Bi", "4b", 0.5, 0.5, 0.5]], "relaxed_in": "r²SCAN+rVV10", "starting_structure": "a calculated one from the Materials Project"}, "values": {"unscreened_plasma_energy_of_free_electrons_eV": 1.85, "lowest_plasmon_eV": 12.84, "interband_onset_eV": null, "reflectance_percent": {"450 nm": 40, "550 nm": 39, "633 nm": 43, "650 nm": 42}, "permittivity_at_633_nm": {"ε1": 8.8, "ε2": 14}, "interband_ε2": {"0.5 eV": 2.6, "0.75 eV": 3.0, "1 eV": 15, "1.25 eV": 17, "1.5 eV": 15, "2 eV": 14, "3 eV": 12, "5 eV": 10}, "colour_CIELAB": {"L*": 70, "a*": 2, "b*": 0, "C*": 3}, "sunlight_absorbed_by_an_opaque_piece_percent": 58, "daylight_through_a_10_nm_film_percent": 34, "width_of_hyperbolic_range_eV": null, "absorption_of_a_small_sphere_in_water_um2_per_um3": {"400 to 700 nm": 12, "700 to 1350 nm": 4.4}, "mean_interband_ε2_from_800_to_2500_nm": 11}, "ground_state": {"method": "r²SCAN+rVV10", "program": "dft", "energy_above_hull_meV_per_atom": 0, "magnetic_order": "antiferromagnetic"}, "notes_on_the_results": {"notes": ["The mean ε₁ first rises through zero at 0.43 eV, but with an ε₂ of 8.5 that is too damped to count as a plasmon. The lowest zero that is sharp, or has little loss, is the plasmon at 12.84 eV.", "Up to 8 eV, the mean ε₂ of the transitions between bands has a local peak of 18 at 1.2 eV. It is already over 1 at 0.3 eV, the lowest energy that is looked at, so no onset is given. A clear window, in which it stays under 1 just above the plasmon, is looked for only where the plasmon lies under 5 eV.", "At 633 nm, depending on the polarisation, the reflectance runs from 40 to 44%, a contrast of 3 points by the unrounded values.", "The absorption of a small sphere of it in water has no strong, clear peak between 0.5 and 5 eV, but rises to 51 μm² per μm³ by 5 eV. The sphere's plasmon needs ε₁ near −3.5 and a small ε₂.", "From 4.42 eV to 4.50 eV, ε₁ is negative for one polarisation and positive for another. But to count as hyperbolic it has to be larger in size than ε₂ in both, and no such range is 0.05 eV wide. Within that stretch it comes nearest at 4.45 eV, where ε is −0.44 + 13i at 55° from a and 0.41 + 13i at 36° from a.", "These are the figures of the magnetic order that is given, and can change much with that order. The plasma energy and colour can be far off if the moments are false. Its magnetic order, with its orbitals, has less symmetry than the structure, and so adds to any difference between polarisations. Domains, or warmth, would average that part out. r²SCAN+rVV10 misplaces the f levels of Gd, so the transitions from or to them are unreliable.", "The order of its spins splits polarisations that the structure makes alike, so its contrast between polarisations and any hyperbolic range may owe something to that order, and aren't given as values.", "The remaining notes are on the crystal's structure and ground state.", "Spin–orbit coupling takes the ground state's density of states at the Fermi level from 0.12 to 0.17 per eV per atom.", "r²SCAN+rVV10 can choose the wrong magnetic order in a metal."]}, "run_times": {"this_property": ["r²SCAN+rVV10 single point with independent-particle optics (4 atoms, 1,728 k-points, 59 empty bands, spin-polarised): 3.9 min on 16 vCPUs (AMD EPYC)."]}}